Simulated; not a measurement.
{"formula": "MnCoRh2", "space_group": "P4/mmm", "property": "optical response and colour of a metal", "method": {"name": "r²SCAN", "program": "dft", "known_error": "In our tests on 21 metals, its reflectance near 633 nm missed the measured one by 4 percentage points in the median, but by 19 to 28 in copper, TiN and AuAl₂, and in an earlier test by 38 in VN."}, "notes": ["The spectrum is that of independent particles, without local fields or spin–orbit coupling. The free electrons' damping isn't calculated, but taken as 0.1 eV. The transitions between bands are smeared by 0.1 eV, and their lifetimes, which would smooth peaks and dips, are left out.", "A reflectance is a flat surface's at normal incidence, and the colour is that of its mirror reflection in daylight. They and ε are means over polarisations. The film is free-standing and has that mean ε, and the sunlight is AM1.5G. The sphere is far smaller than the wavelength, and a value for a range is a mean over photon energy. The dip is the lowest clear local minimum from 390 to 750 nm, and its place is only rough.", "These are the figures of the magnetic order that is given, and can change much with that order. The plasma energy and colour can be far off if the moments are false.", "The lowest plasmon is taken as the first energy at which ε₁ rises through zero with an ε₂ under 2, or under 5 if that zero is sharp.", "The remaining notes are on the crystal's structure and ground state.", "r²SCAN puts the magnetic metals Cr, Fe and Co too low in energy beside many of their compounds, so one that has been made can seem unstable, most of all where that element is among its competing phases.", "r²SCAN can give a metal moments that are too large, or that the real one lacks, and can choose the wrong order."], "caution": "The crystal's structure or ground state is in some doubt; see the notes after the results.", "structure": {"cell": {"a": 4.255, "c": 3}, "sites": [["Mn", "1a", 0, 0, 0], ["Co", "1c", 0.5, 0.5, 0], ["Rh", "2e", 0, 0.5, 0.5]], "relaxed_in": "r²SCAN", "starting_structure": "a calculated one from the Alexandria database"}, "values": {"unscreened_plasma_energy_of_free_electrons_eV": 5.55, "least_unscreened_plasma_energy_over_polarisations_eV": 5.35, "polarisation_of_plasmon_and_onset": "none, as they are those of the mean ε", "lowest_plasmon_eV": null, "interband_onset_eV": null, "reflectance_percent": {"450 nm": 56, "550 nm": 60, "633 nm": 62, "650 nm": 62}, "permittivity_at_633_nm": {"ε1": -4.6, "ε2": 26}, "dip_in_reflectance": {"wavelength_nm": 400, "reflectance_percent": 52}, "interband_ε2": {"0.5 eV": 44, "0.75 eV": 28, "1 eV": 25, "1.25 eV": 34, "1.5 eV": 31, "2 eV": 25, "3 eV": 15, "5 eV": 7.4}, "plasmonic_quality_−ε1/ε2_at_633_nm": 0.18, "colour_CIELAB": {"L*": 82, "a*": 0, "b*": 4, "C*": 4}, "sunlight_absorbed_by_an_opaque_piece_percent": 38, "daylight_through_a_10_nm_film_percent": 19, "width_of_hyperbolic_range_eV": 0.0, "absorption_of_a_small_sphere_in_water_um2_per_um3": {"400 to 700 nm": 14, "700 to 1350 nm": 4.4}, "mean_interband_ε2_from_800_to_2500_nm": 31}, "ground_state": {"method": "r²SCAN", "program": "dft", "energy_above_hull_meV_per_atom": 20, "magnetic_order": "ferromagnetic"}, "notes_on_the_results": {"notes": ["The free electrons' plasma energy is 5.55 eV (5.3 across c and 5.9 along c). The mean ε₁ first rises through zero at 1.08 eV, but with an ε₂ of 30 that is too damped to count as a plasmon. The mean ε has no plasmon up to 24 eV.", "Up to 8 eV, the mean ε₂ of the transitions between bands has a local peak of 34 at 1.3 eV. It is already over 1 at 0.3 eV, the lowest energy that is looked at, so no onset is given.", "The absorption of a small sphere of it in water has no strong, clear peak between 0.5 and 5 eV, but rises to 72 μm² per μm³ by 5 eV. The sphere's plasmon needs ε₁ near −3.5 and a small ε₂.", "From 1.23 eV to 1.73 eV, ε₁ is negative for one polarisation and positive for another, and that is the widest of several such stretches. But to count as hyperbolic it has to be larger in size than ε₂ in both, and no such range is 0.05 eV wide. Within that stretch it comes nearest at 1.30 eV, where ε is 3.3 + 32i across c and −4.9 + 43i along c.", "The remaining notes are on the crystal's structure and ground state.", "The crystal's relaxation moved far from the starting structure.", "The ground state leaves out spin–orbit coupling, which is strong on Rh, and can change or remove the moments, and with them the order and any gap."]}, "run_times": {"this_property": ["r²SCAN single point with independent-particle optics (4 atoms, 3,630 k-points, 1,815-point k-mesh for the optics, 76 bands, k·p interpolation between the k-points, spin-polarised): 6.5 min on 4 vCPUs (Intel Xeon)."]}}